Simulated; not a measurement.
{"formula": "Hg2NBr", "space_group": "P6_3/mmc", "property": "orbital make-up of the electronic states", "method": {"name": "r²SCAN+rVV10, with Löwdin's projections of the states", "program": "our DFT code", "known_error": "In our tests on 61 crystals, our DFT code and VASP agreed within 0.05 eV on a centre and 1 point on a share nine times in ten, but another choice of orbitals often changes a share by 10 to 60% of itself, and typically moves a centre by 0.1 eV, or by 0.3 for an early metal's d and 0.7 for a metal's p."}, "notes": ["Our DFT code projects the states on free atoms' orbitals, made orthogonal by Löwdin's method, and our own script averages over energy, so counts and shares are approximate.", "A shell's centre is the mean energy of the middle 80% of its filled states, over all its element's atoms, and its marks are the means around their 10% and 90% points. Its count includes its share of the bonds, so a formally empty shell has one too.", "What a shell has below the lowest energy that is counted, as in the 2s bands of N, O and F, is left out, so its count can be short.", "Energies are from the valence-band top, and states are counted down to −12 eV, or −17 for Hg 5d. A shell may have gaps between its marks, so its centre is a mean and needn't be a level. Weight in a distant band can pull a mark far out, and the centre too.", "The shares of the highest filled and the lowest empty state are means over any states that are degenerate with them. Those within 0.3 eV can differ, since a flatter band nearby can outweigh that state.", "These states are calculated without spin–orbit coupling, which would split Br 4p and Hg 5d.", "The remaining notes are on the crystal's structure and ground state.", "The gap in r²SCAN+rVV10 is typically 20 to 30% too narrow, by our tests."], "caution": "Some of these results are doubtful; see the notes after them.", "values": {"filled_shells": {"Hg 5d": {"electrons_per_atom": 9.8, "centre_eV": -6.09, "lower_mark_eV": -7.7, "upper_mark_eV": -4.7}, "N 2p": {"electrons_per_atom": 4.5, "centre_eV": -3.87, "lower_mark_eV": -8.2, "upper_mark_eV": -1.2}, "Br 4p": {"electrons_per_atom": 5.8, "centre_eV": -0.93, "lower_mark_eV": -2.7, "upper_mark_eV": -0.4}}, "shares_within_0.3_eV_of_the_valence_band_top_percent": {"Br 4p": 63, "N 2p": 19, "Hg 5d": 12, "the rest": 6}, "shares_within_0.3_eV_of_the_conduction_band_bottom_percent": {"Hg 5d": 15, "N 2p": 3, "Br 4p": 3, "the rest": 79}, "shares_of_the_highest_filled_state_percent": {"Br 4p": 62, "N 2p": 21, "Hg 5d": 13, "the rest": 4}, "shares_of_the_lowest_empty_state_percent": {"Hg 5d": 16, "the rest": 84}}, "structure": {"cell": {"a": 6.634, "c": 11.256}, "sites": [["Hg", "2c", "1/3", "2/3", 0.25], ["Hg", "6g", 0.5, 0, 0], ["N", "4f", "1/3", "2/3", 0.0692], ["Br", "2a", 0, 0, 0], ["Br", "2d", "1/3", "2/3", 0.75]], "relaxed_in": "r²SCAN+rVV10", "starting_structure": "a measured one from the Crystallography Open Database"}, "ground_state": {"method": "r²SCAN+rVV10", "program": "our DFT code", "energy_above_hull_meV_per_atom": 391, "magnetic_order": "none"}, "notes_on_the_results": {"notes": ["The rest of the states lies in shells that aren't named, such as most elements' outer s, or in no orbital, as between the atoms. At the conduction-band bottom it is so large that the named shells are a poor description. Most metals' empty p shells aren't projected on, so their neighbours' counts and shares take in part of that weight."]}, "run_times": {"this_property": ["Our DFT code, r²SCAN+rVV10 single point with density of states (16 atoms, 75 k-points, 500-point k-mesh for the density of states): 17 s on 16 vCPUs (AMD EPYC)."]}}